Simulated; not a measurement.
{"formula": "TiSnO3", "space_group": "R-3", "property": "point defect", "of": {"defect": "Al on Ti's site"}, "method": {"name": "r²SCAN+rVV10 supercell at one k-point, searched from several starting structures in PBEsol, relaxed in VASP, given its energies by single points in our DFT code, corrected for its size, and set against HSE06's band edges", "program": "VASP 6.6.1 for the supercells' structures, with our DFT code for their energies, our DFT code for the band edges and the permittivity, and pydefect 0.10.1 for the correction", "known_error": "Twenty-four acceptors' levels were 0.26 eV from measured ones on average, and mostly too deep; formation energies were 0.5 eV off for Schottky and Frenkel pairs, nearly all in halides, and a like calculation of neutral oxygen vacancies was 0.8 eV off. All those tests but the oxygen vacancies' had VASP's energies for the supercells, and not our DFT code's. The cells weren't relaxed again in our DFT code, which would usually change the energies only slightly."}, "notes": ["Charges from +1 to −1 were calculated, in a supercell of 60 atoms whose images lie 10.1 Å apart. There, at one mean-value k-point, away from Γ, VASP relaxed ten defect structures with PBEsol, and then, with r²SCAN+rVV10, the best at each charge that the defect held. A relaxation stops, often at its first step in the second functional, once it is predicted to gain under 4 meV more in the first or 8 meV in the second, and that gain is counted. One that runs out of steps may have up to 50 meV left. The size correction (after Kumagai and Oba) uses a static permittivity of 10 to 30 by axis.", "Only the nearest neighbours are listed, so longer bonds may be left out.", "The remaining notes are on the crystal's structure and ground state.", "The gap in r²SCAN+rVV10 is typically 20 to 30% too narrow, by our tests."], "caution": "Some of these results are doubtful; see the notes after them.", "values": {"host_band_gap_eV": 1.89, "stable_charges": [0, -1], "transition_levels": [{"charges": "0/-1", "above_valence_band_eV": 0.01, "below_conduction_band_eV": 1.88, "kind": "shallow acceptor"}], "formation_energy_with_fermi_level_at_valence_band_top_eV": {"0": 1.11, "-1": 1.13}, "formation_energy_with_fermi_level_in_mid_gap_eV": 0.18, "growth_for_these_energies": {"favours_the_defect": "most", "chemical_potentials_from_elements_at_0_K_eV": {"Al": -4.03, "Ti": -4.28}, "in_equilibrium_with": ["the phases into which the crystal would decompose, in its place", "elemental Sn", "solid SnO₂ from the Materials Project", "solid TiO₂ from the Materials Project", "solid Al₂O₃ from the Materials Project"]}}, "structure": {"cell": {"a": 5.061, "c": 20.541}, "sites": [["Ti", "6c", 0, 0, 0.1701], ["Sn", "6c", 0, 0, 0.393], ["O", "18f", 0.0012, 0.3554, 0.5519]], "relaxed_in": "r²SCAN+rVV10", "starting_structure": "a calculated one from the Materials Project"}, "ground_state": {"method": "r²SCAN+rVV10", "program": "our DFT code", "energy_above_hull_meV_per_atom": 27, "magnetic_order": "none"}, "notes_on_the_results": {"notes": ["Aligned by the mean electrostatic potential, HSE06's valence-band top lies 0.17 eV below r²SCAN+rVV10's, and its conduction-band bottom 0.53 eV above r²SCAN+rVV10's, whose gap is 1.19 eV with the supercell's settings. These values leave out spin–orbit coupling, which hardly changes the ground state's gap. Unless it is said below, a deep level stays put while those edges move, so its depth changes by that edge's shift.", "The formation energies and levels are from single points in our DFT code with r²SCAN+rVV10, at the same k-point, on the structures that VASP relaxed: the perfect cell's and the defect's at charges of +1 and −1. The elements' energies are our DFT code's too, as the chemical potentials are. The structures, the spins, the orbitals that decide which states count and the band masses are VASP's. So are r²SCAN's own gap and band edges above.", "The level (0/−1) is shallow: no deeper state of its hole was found by a search that began in PBEsol, and a hydrogen-like model with a calculated band mass of 0.44 free-electron masses binds it by roughly 0.014 eV.", "At a charge of −1, it has 6 O at 1.89 to 1.92 Å, where Ti had 6 O at 1.92 to 1.99 Å.", "These energies put the crystal 27 meV per atom above its competing phases of other formulas, which is within the functional's error, so it is taken as level with them, which narrows the chemical potentials' range or fixes them.", "With the Fermi level at the valence-band top, the formation energy is 4.74 eV at a charge of +1. By these runs that charge is never stable, and in a larger cell the defect may not keep it.", "O₂ is taken as no richer than at 1000 K and 1 bar, and all else is at 0 K. With the Fermi level less than 0.76 eV below the conduction-band bottom its energy is below zero, so it would form until it had pushed the Fermi level back."]}, "run_times": {"this_property": ["Our DFT code, r²SCAN single point, 2 runs (10 atoms): 6 s (81 k-points) and 10 s (256 k-points) on 4 vCPUs (AMD EPYC).", "Our DFT code, r²SCAN single point with band energies, 3 runs (10 atoms, 81 k-points): from 8 s (bands at 33 k-points) to 10 s (bands at 69 k-points) on 4 vCPUs (AMD EPYC), summing to 26 s.", "Our DFT code, HSE06 single point with band energies (10 atoms, 108 k-points, bands at 2 k-points): 52 s on 16 vCPUs (Intel Xeon).", "Our DFT code, r²SCAN single point with band energies (10 atoms, 196 k-points, bands at 4 k-points): 5 s on 4 vCPUs (AMD EPYC 9R45).", "Our DFT code, r²SCAN DFPT Γ-point phonons, permittivity and Born charges with their ground state (10 atoms, 108 k-points, further k-points of its own for the field's response): 67 s on 4 vCPUs (Intel Xeon 6975P-C).", "pydefect, finite-size charge corrections, 9 runs: 2 s each on 4 vCPUs, summing to 18 s.", "Our DFT code, r²SCAN+rVV10 single point, 3 runs (60 atoms, 1 k-point): from 20 s to 26 s (charged cell) on 4 vCPUs (Intel Xeon), summing to 66 s.", "Our DFT code, r²SCAN+rVV10 single point with band energies (10 atoms, 196 k-points, bands at 4 k-points): 11 s on 4 vCPUs (Intel Xeon).", "Its runs, timed or not, include those on the perfect crystal, and any on an element, but not those behind its hull of competing phases."]}}